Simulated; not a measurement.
{"formula": "LaRu2Ge2", "space_group": "I4/mmm", "property": "thermal expansion", "method": {"name": "the quasi-harmonic approximation to first order (Grüneisen's relation), by finite displacements in r²SCAN", "program": "The DFT code for the forces and stresses, with our own scripts for the phonons and their sums", "known_error": "In our test of r²SCAN on 24 metals, mostly elements, the mean coefficient near 300 K was typically 10% from the measured one, and nine in ten were within 27%, while along an axis r²SCAN and PBEsol differed by up to 7 × 10⁻⁶/K in seven metals, and by 17 in a layered one."}, "notes": ["The phonons are frozen waves at 2 special wavevectors, in supercells of up to 20 atoms, with the crystal pulled and pushed by up to 0.8%.", "The modes and the stiffness are kept as at 0 K, so above 300 K a real crystal's coefficient usually rises further than these do.", "The full quasi-harmonic approximation, which lets the crystal soften as it swells, is no surer than the first order. Here the full approximation takes each frequency as a straight line in the strain. In our test on seven cubic crystals, a fifth to a third of its rise over the first-order value came from that simplification.", "In our test, a finer set of wavevectors typically moved the Grüneisen parameter of a group of modes by under 0.1, but by up to 0.4, and its mean frequency by up to 6%.", "The listed modes are at the volume of 0 K, and their Grüneisen parameters are for pressure from all sides. A single mode's is less sure than a group's, above all at a low frequency.", "In a metal the axes are much less sure than their mean.", "Left out are defects, melting and other changes of phase, and any anharmonicity beyond the modes' shift with strain.", "A mean coefficient is over the directions, and at one temperature unless a range is named. The bulk moduli are Reuss's bound. Those at 0 and 300 K are the static lattice's at those temperatures' volumes, so they have only the softening that comes from swelling. The modes are grouped by frequency, and their Grüneisen parameters are weighted by heat capacity. Those, the thermal pressures and any compliances are at the volume of 0 K with zero-point motion, and the mean coefficient is the thermal pressure over three times the modulus there.", "Wavevectors q are in the reciprocal axes of the conventional cell."], "values": {"mean_linear_expansion_at_300_K_1e-6_per_K": 8.3, "expansion_by_axis_at_300_K_1e-6_per_K": {"a": 5.9, "b": 5.9, "c": 12.9}, "thermal_pressure_by_axis_at_300_K_MPa_per_K": {"a": 2.9, "b": 2.9, "c": 3.0}, "compliances_at_0_K_per_TPa": {"S11 + S12": 3.89, "S13": -1.76, "S33": 7.62}, "mean_linear_expansion_by_temperature_1e-6_per_K": {"100 K": 5.8, "200 K": 7.7, "300 K": 8.3, "400 K": 8.5, "500 K": 8.6, "700 K": 8.7, "1000 K": 8.7, "1300 K": 8.8}, "mean_linear_expansion_from_300_to_1000_K_1e-6_per_K": 8.6, "fully_quasi_harmonic_expansion_at_300_K_1e-6_per_K": 8.7, "mean_gruneisen_parameter_at_300_K": 1.42, "mean_frequency_by_third_of_the_modes_cm-1": {"lowest": 89, "middle": 161, "highest": 258}, "gruneisen_parameter_by_third_of_the_modes": {"lowest": 1.8, "middle": 1.4, "highest": 1.1}, "part_of_mean_expansion_by_third_of_the_modes_1e-6_per_K": {"lowest": 3.6, "middle": 2.6, "highest": 2.1}, "thermal_pressure_at_300_K_MPa_per_K": 3.0, "zero_point_swelling_percent_of_volume": 0.3, "volume_at_300_K_Å3_per_atom": 18.97, "density_at_300_K_g_per_cm3": 8.51, "static_bulk_modulus_GPa": 121, "bulk_modulus_at_0_K_GPa": 120, "bulk_modulus_at_300_K_GPa": 116, "heat_capacity_at_constant_pressure_at_300_K_J_per_K_mol_atoms": 24.0, "specific_heat_at_300_K_J_per_g_K": 0.246, "electrons_part_of_heat_capacity_J_per_K_mol_atoms": 0.3, "calculated_wavevectors": [{"at": "q = (1/4, 1/4, 1/2)", "percent_of_zone": 50.0, "modes_as_cm-1_and_gruneisen_parameter": [[70, 1.6], [82, 1.2], [91, 2.5], [102, 2.3], [109, 1.4], [121, 2.0], [138, 1.0], [159, 1.4], [169, 0.8], [214, 1.48], [239, 1.37], [257, 1.07], [262, 1.09], [263, 1.03], [273, 1.21]]}, {"at": "q = (1/4, 1/4, 0)", "percent_of_zone": 50.0, "modes_as_cm-1_and_gruneisen_parameter": [[66, 0.6], [68, 1.2], [90, 2.9], [102, 2.3], [106, 1.8], [118, 2.0], [140, 0.7], [162, 1.5], [171, 0.74], [218, 1.86], [233, 1.23], [256, 1.12], [262, 1.06], [262, 1.06], [273, 1.18]]}]}, "structure": {"cell": {"a": 4.309, "c": 10.135}, "sites": [["La", "2a", 0, 0, 0], ["Ru", "4d", 0, 0.5, 0.25], ["Ge", "4e", 0, 0, 0.3625]], "relaxed_in": "r²SCAN", "starting_structure": "a calculated one from the Materials Project"}, "ground_state": {"method": "r²SCAN", "program": "dft", "energy_above_hull_meV_per_atom": 0, "magnetic_order": "none"}, "notes_on_the_results": {"notes": ["The wavevectors were chosen by the learned potentials PET-MAD and PET-OMat, which give 9.9 and 9.5 × 10⁻⁶/K for the mean coefficient at 300 K, on structures that the potentials relaxed and DFT didn't. In our tests such a set typically missed a denser one's mean coefficient by 1%, and one time in ten by 4%, and an axis by three times as much.", "No mode at these wavevectors has a negative Grüneisen parameter.", "In DFT the crystal has no imaginary mode at the wavevectors that were calculated for these numbers, near the volume that zero-point motion gives it. The electrons are smeared by 0.25 eV, which can hide an instability that comes from states near the Fermi level. The crystal is stable throughout the zone in the learned potentials PET-MAD and PET-OMat, on structures that the potentials relaxed and DFT didn't.", "A separate calculation of its harmonic spectrum, by frozen waves, found no imaginary mode at its own wavevectors."]}, "run_times": {"this_property": ["The learned potential PET-MAD, relaxation, and quasi-harmonic phonons in supercells (5-atom unit cell): 82 s on 4 vCPUs (AMD EPYC).", "The learned potential PET-OMat, relaxation, and quasi-harmonic phonons in supercells (5-atom unit cell): 59 s on 4 vCPUs (AMD EPYC).", "r²SCAN single point, 12 runs (5 atoms, 972 k-points): 7 to 26 s each on 4 vCPUs, summing to 2.7 min.", "r²SCAN single point, 32 runs (20 atoms): from 19 s (72 k-points) to 68 s (96 k-points) on 16 vCPUs, summing to 20 min.", "Together these used 5.6 vCPU-hours."]}}